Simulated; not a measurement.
{"formula": "Cu2CdGeS4", "space_group": "Pmn2_1", "property": "the band gap as a Kohn–Sham gap plus an explicit derivative discontinuity", "method": {"name": "the GLLB-SC potential, starting from the crystal as relaxed in r²SCAN", "program": "GPAW 26.7.0", "run_in": "GLLB-SC", "in_general": "Kuisma and colleagues' potential (2010) models exact exchange, and jumps when an electron is added. It runs self-consistently on the ground state's structure, in any antiferromagnetic order, without spin–orbit coupling. Against measured gaps (Tran and Blaha's list, 2017), at measured cells, ours err by 0.35 eV without bias for 29 common s–p semiconductors. They average 0.8 eV too high for 19 wide-gap insulators, and 0.9 too low for four copper(I) compounds. GPAW gives the levels and the discontinuity, and our own scripts find the band edges. Any check in JDFTx uses pseudopotentials from an atomic solver of our own, since it can't read GPAW's files."}, "values": {"band_gap_in_GLLB-SC_in_eV": 1.63, "excess_of_the_least_direct_gap_over_the_band_gap_in_GLLB-SC_in_eV": 0}, "structure": {"cell": {"a": 7.698, "b": 6.536, "c": 6.293}, "sites": [["Cu", "4b", 0.2494, 0.172, 0], ["Cd", "2a", 0, 0.3423, 0.498], ["Ge", "2a", 0, 0.6776, 0.9958], ["S", "2a", 0, 0.3451, 0.9027], ["S", "2a", 0, 0.7047, 0.3523], ["S", "4b", 0.2304, 0.8449, 0.863]], "relaxed_in": "r²SCAN", "starting_structure": "a measured one from the Crystallography Open Database"}, "notes_on_the_results": {"notes": ["Band gap in GLLB-SC, by GPAW, on the structure that r²SCAN gave: 1.63 eV, direct, at Γ.", "The Kohn–Sham levels lie 1.17 eV apart, and the derivative discontinuity raises the empty ones by 0.47 eV.", "Band gap in r²SCAN itself, by our DFT code in the ground state: 0.81 eV, direct, at Γ."]}, "run_times": {"this_calculation": ["GPAW, GLLB-SC ground state and band-edge search (16 atoms, 72 k-points): 3.4 min on 16 vCPUs (Intel Xeon)."]}}